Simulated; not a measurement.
{"formula": "Y2MgRhO6", "space_group": "R3", "property": "relaxed structure and formation energy", "method": {"name": "r²SCAN", "program": "dft", "known_error": "On oxides and halides in our tests, it missed measured formation enthalpies by 0.07 eV per atom and volumes by 1% on average. Its competing phases and elements may have used any of our builds. Put on one zero, their energies agreed within 0.13 meV per atom in nine of ten, but about one magnetic run in fifty ended in another state."}, "notes": ["A learned potential took the relaxation's first steps, and DFT finished it. No distortion of lower symmetry was looked for, except any that an order of spins or orbitals brings, so the crystal may be unstable against one.", "The hull is built from a list of measured and predicted phases of these elements, in the same method. Most of those were relaxed by a learned potential and then loosely by DFT, which in a few left the potential's cell as it was.", "In our tests the cohesive energies of 22 transition metals missed by 0.4 eV per atom on average, and a compound carries its elements' errors in proportion.", "A label such as Y1 counts that element's sites, in the structure's order.", "Its gap is called direct or indirect in the zone of the magnetic cell, which is twice as large as the crystal's primitive cell and folds its bands.", "The calculation leaves out spin–orbit coupling, which is strong on Rh, and can change or remove the moments, and with them the order and any gap.", "r²SCAN can choose the wrong magnetic order, or give one to a crystal that really has none."], "caution": "Some of these results are doubtful; see the notes after them.", "values": {"formation_energy_eV_per_atom": -2.755, "energy_above_hull_meV_per_atom": 84, "cohesive_energy_eV_per_atom": 6.0, "band_gap_eV": 0.16, "gap_is_direct": true, "least_direct_gap_eV": 0.16, "density_g_per_cm3": 5.66, "volume_Å3_per_atom": 11.76, "magnetic_order": "antiferromagnetic", "kind_of_order_is_decided_in_this_method": true, "net_moment_μB_per_formula_unit": 0.0, "dimensions_of_bonding": 3, "is_polar": true, "nearest_neighbours_Å": {"Rh–O": 2.0, "Mg–O": 2.02, "Y–O": 2.23}, "neighbours": {"Y1": "6 O (3 at 2.23 and 3 at 2.39 Å)", "Y2": "6 O (3 at 2.23 and 3 at 2.40 Å)", "Mg": "6 O (3 at 2.02 and 3 at 2.10 Å) [MgO₆ octahedron, angles 85 to 99°]", "Rh": "6 O at 2.00 Å [RhO₆ octahedron, angles 87 to 96°]", "O1": "1 Rh at 2.00 Å, 1 Mg at 2.10 Å and 2 Y at 2.23 and 2.39 Å", "O2": "1 Rh at 2.00 Å, 1 Mg at 2.02 Å and 2 Y at 2.23 and 2.40 Å"}, "shortest_distances_of_other_pairs_Å": {"Y–Rh": 3.02, "Y–Mg": 3.07, "Mg–Rh": 3.84, "Y–Y": 3.87}, "lowest_mixture_of_other_formulas": [{"formula": "Y2Rh2O7", "space_group": "Fd-3m", "share_of_atoms": 0.55, "formation_energy_eV_per_atom": -2.32, "structure_is_by_analogy": true}, {"formula": "Y2O3", "space_group": "Ia-3", "share_of_atoms": 0.25, "formation_energy_eV_per_atom": -3.871, "structure_is_from": "the Materials Project"}, {"formula": "MgO", "space_group": "Fm-3m", "share_of_atoms": 0.2, "formation_energy_eV_per_atom": -2.973, "structure_is_from": "the Materials Project"}], "energy_above_that_mixture_meV_per_atom": 84}, "structure": {"cell": {"a": 5.472, "c": 13.603}, "sites": [["Y", "3a", 0, 0, 0], ["Y", "3a", 0, 0, 0.4973], ["Mg", "3a", 0, 0, 0.2258], ["Rh", "3a", 0, 0, 0.7194], ["O", "9b", 0.0691, 0.3427, 0.7951], ["O", "9b", 0.0729, 0.7189, 0.2966]], "relaxed_in": "r²SCAN", "before_relaxation": {"source": "a calculated one from the Alexandria database", "space_group": "R3", "cell": {"a": 5.522, "c": 13.929}, "sites": [["Y", "3a", 0, 0, 0], ["Y", "3a", 0, 0, 0.4965], ["Mg", "3a", 0, 0, 0.2224], ["Rh", "3a", 0, 0, 0.7144], ["O", "9b", 0.0666, 0.3439, 0.7906], ["O", "9b", 0.0696, 0.7153, 0.2918]]}}, "notes_on_the_results": {"notes": ["Through its 6 O, Y1 shares a face with 1 Mg, edges with 3 Rh, and corners with 6 Y (Y–O–Y 114 to 115°) and 3 Mg. Through its 6 O, Y2 shares a face with 1 Rh, edges with 3 Mg, and corners with 6 Y (Y–O–Y 114 to 115°) and 3 Rh. Through its 6 O, Mg shares a face with 1 Y, edges with 3 Y, and corners with 3 Y and 6 Rh. Through its 6 O, Rh shares a face with 1 Y, edges with 3 Y, and corners with 3 Y and 6 Mg.", "The formation energy is relative to hcp Y (ferromagnetic in r²SCAN, unlike the real metal; the moments lower that metal by about 40 meV per Y atom), hcp Mg, fcc Rh and O₂ molecules.", "Another structure of this formula, one built by analogy with a form of La₂MgRhO₆, in space group P2_1/c, lies 63 meV per atom below the crystal. That structure has a formation energy of −2.818 eV per atom and 11.3 Å³ per atom, and is listed with 20 atoms in its primitive cell. On its own mesh of k-points, that structure's gap is zero in r²SCAN (a full calculation may find another magnetic order, and a gap that differs by about 1 eV).", "In its magnetic order, a distortion strains the crystal by up to 1.2% and shifts atoms by up to 0.03 Å, which is averaged out in the structure that is given. Before that averaging, Rh has 6 O at 1.98 to 2.05 Å.", "Without a U, the gap in r²SCAN of a compound with moments on an open d shell can be several times too narrow."]}, "run_times": {"relaxation_and_ground_state": ["The learned potential PET-MAD, first guess at the structure, which DFT may not use (10 atoms): 12 s on 4 vCPUs (AMD EPYC).", "r²SCAN single point, 5 runs (10 atoms): from 6 s (6×6×6 k-mesh, light settings) to 25 s (320 k-points, spin-polarised, light settings) on 4 vCPUs (AMD EPYC), summing to 71 s.", "r²SCAN single point, 11 runs (spin-polarised): from 11 s (10 atoms, 162 k-points, light settings) to 1.8 min (40 atoms, 80 k-points, light settings) on 16 vCPUs (AMD EPYC), summing to 7.4 min.", "r²SCAN relaxation, 5 runs (spin-polarised): from 18 s (10 atoms, 7×7×7 k-mesh, 6 steps) to 2.2 min (20 atoms, 196 k-points, 5 steps) on 16 vCPUs (AMD EPYC), summing to 5.3 min.", "r²SCAN single point with band energies, 2 runs (20 atoms, 400 k-points, spin-polarised): 51 s (bands at 7 k-points) and 1.7 min (bands at 284 k-points) on 16 vCPUs (AMD EPYC).", "Together these used 4.2 vCPU-hours."]}}